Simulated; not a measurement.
{"formula": "SrMnRhO6", "space_group": "P312", "property": "orbital make-up of the electronic states", "method": {"name": "r²SCAN, with Löwdin's projections of the states", "program": "our DFT code", "known_error": "In our tests on 61 crystals, our DFT code and VASP agreed within 0.05 eV on a centre and 1 point on a share nine times in ten, but another choice of orbitals often changes a share by 10 to 60% of itself, and typically moves a centre by 0.1 eV, or by 0.3 for an early metal's d and 0.7 for a metal's p."}, "notes": ["Our DFT code projects the states on free atoms' orbitals, made orthogonal by Löwdin's method, and our own script averages over energy, so counts and shares are approximate.", "A shell's centre is the mean energy of the middle 80% of its filled states, over all its element's atoms, and its marks are the means around their 10% and 90% points. Its count includes its share of the bonds, so a formally empty shell has one too.", "What a shell has below the lowest energy that is counted, as in the 2s bands of N, O and F, is left out, so its count can be short.", "Energies are from the valence-band top, and states are counted down to −12 eV. A shell may have gaps between its marks, so its centre is a mean and needn't be a level. Weight in a distant band can pull a mark far out, and the centre too.", "The shares of the highest filled and the lowest empty state are means over any states that are degenerate with them. Those within 0.3 eV can differ, since a flatter band nearby can outweigh that state.", "The rest of the states lies in shells that aren't named, such as most elements' outer s, or in no orbital, as between the atoms. Most metals' empty p shells aren't projected on, so their neighbours' counts and shares take in part of that weight.", "The empty d shell of Sr is projected on for the shares, and not for the counts.", "The d shell of Sr is wide enough to take in part of the neighbours' states, so its weight in the filled states can be too high.", "The remaining notes are on the crystal's structure and ground state.", "r²SCAN can choose the wrong magnetic order, or give one to a crystal that really has none."], "caution": "The crystal's structure or ground state is in some doubt; see the notes after the results.", "structure": {"cell": {"a": 5.054, "c": 5.34}, "sites": [["Sr", "1a", 0, 0, 0], ["Mn", "1d", "1/3", "2/3", 0.5], ["Rh", "1f", "2/3", "1/3", 0.5], ["O", "6l", 0.0074, 0.3835, 0.6963]], "relaxed_in": "r²SCAN", "starting_structure": "a calculated one from the Alexandria database"}, "values": {"filled_shells": {"Mn 3d": {"electrons_per_atom": 4.8, "centre_eV": -3.48, "lower_mark_eV": -5.8, "upper_mark_eV": -0.8}, "Rh 4d": {"electrons_per_atom": 6.5, "centre_eV": -4.74, "lower_mark_eV": -6.4, "upper_mark_eV": -0.9}, "O 2p": {"electrons_per_atom": 4.8, "centre_eV": -2.98, "lower_mark_eV": -5.9, "upper_mark_eV": -0.9}}, "shares_within_0.3_eV_of_the_valence_band_top_percent": {"O 2p": 68, "Mn 3d": 22, "Rh 4d": 7, "Sr 4d": 1, "the rest": 2}, "shares_within_0.3_eV_of_the_conduction_band_bottom_percent": {"O 2p": 45, "Rh 4d": 44, "Mn 3d": 5, "Sr 4d": 4, "the rest": 3}, "shares_of_the_highest_filled_state_percent": {"O 2p": 67, "Mn 3d": 31, "Rh 4d": 1, "the rest": 1}, "shares_of_the_lowest_empty_state_percent": {"Rh 4d": 47, "O 2p": 35, "Sr 4d": 8, "Mn 3d": 6, "the rest": 3}}, "ground_state": {"method": "r²SCAN", "program": "our DFT code", "energy_above_hull_meV_per_atom": 80, "magnetic_order": "ferrimagnetic"}, "notes_on_the_results": {"notes": ["The remaining notes are on the crystal's structure and ground state.", "Without a U, the gap in r²SCAN of a compound with moments on an open d shell can be several times too narrow.", "The ground state leaves out spin–orbit coupling, which is strong on Rh, and can change or remove the moments, and with them the order and any gap."]}, "run_times": {"this_property": ["Our DFT code, r²SCAN single point with density of states, 2 runs (9 atoms, 448 k-points, 1,859-point k-mesh for the density of states, spin-polarised): 45 to 57 s each on 16 vCPUs (AMD EPYC).", "Of these, the runs added for the analysis of the shells (methods run: r²SCAN) used 15 vCPU-minutes.", "Of these, the runs added for the analysis of the band edges (methods run: r²SCAN) used 12 vCPU-minutes.", "A calculation may also rest on runs that weren't added for it."]}}